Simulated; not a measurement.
{"formula": "BaPt2Zn2", "space_group": "I4/mmm", "property": "Bader charges", "method": {"name": "r²SCAN, with Bader's analysis of the density", "program": "our DFT code", "known_error": "In our tests on over 100 crystals, our DFT code's and VASP's mean charges of an element differed by 0.01 e in the median, and by about 0.3 e at most, in perchlorates, where our DFT code's match a calculation with all the electrons."}, "notes": ["A Bader charge is not an oxidation state: in a salt it's usually smaller, and in an alloy it also counts how the atoms share the space.", "Our own script averages the atoms' charges, and gives any maximum of the density on a bond between two like atoms of a non-metal or metalloid to those atoms.", "Electrons between the atoms, as in an electride, count as an atom's unless the density has a maximum there.", "The values leave out spin–orbit coupling."], "structure": {"cell": {"a": 4.357, "c": 11.008}, "sites": [["Ba", "2a", 0, 0, 0], ["Pt", "4e", 0, 0, 0.3763], ["Zn", "4d", 0, 0.5, 0.25]], "relaxed_in": "r²SCAN", "starting_structure": "a calculated one from the Open Quantum Materials Database"}, "values": {"mean_charges_e": {"Ba": 1.32, "Pt": -1.07, "Zn": 0.41}, "mean_basin_volumes_Å3": {"Ba": 24.1, "Pt": 25.8, "Zn": 14.4}}, "ground_state": {"method": "r²SCAN", "program": "our DFT code", "energy_above_hull_meV_per_atom": 27, "magnetic_order": "none"}, "run_times": {"this_property": ["Our DFT code, r²SCAN single point with Bader charges (5 atoms, 864 k-points): 15 s on 4 vCPUs (AMD EPYC)."]}}